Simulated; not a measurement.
{"formula": "In2CrBr8", "space_group": "C2/m", "property": "band gap", "method": {"name": "HSE06, without phonons or spin–orbit coupling", "program": "dft", "known_error": "In our tests on 44 magnetic insulators of 3d metals, HSE06 missed the measured gap, mostly an edge of absorption, by 0.7 eV on average, and was usually too wide."}, "notes": ["Whether the gap is direct is judged in the zone of the magnetic cell, which is twice as large as the crystal's primitive cell and folds its bands.", "Excitations within a partly filled d shell can absorb light far below this gap.", "HSE06 with spin–orbit coupling isn't set up here for magnets.", "Spin–orbit coupling, which is left out, may change this gap.", "The remaining notes are on the crystal's structure and ground state.", "r²SCAN+U+rVV10 can choose the wrong magnetic order, or give one to a crystal that really has none."], "caution": "The crystal's structure or ground state is in some doubt; see the notes after the results.", "structure": {"cell": {"a": 14.051, "b": 7.804, "c": 6.51, "beta": 89.28}, "sites": [["In", "4i", 0.1779, 0, 0.6055], ["Cr", "2a", 0, 0, 0], ["Br", "4i", 0.1814, 0, 0.2213], ["Br", "4i", 0.3437, 0, 0.7262], ["Br", "8j", 0.0715, 0.2349, 0.7664]], "relaxed_in": "r²SCAN+U+rVV10 (U = 1 eV on Cr)", "starting_structure": "a calculated one from the Alexandria database"}, "values": {"band_gap_eV": 2.55, "gap_type": "direct", "least_direct_gap_eV": 2.55, "band_gap_with_spin_orbit_eV": null, "sizes_of_the_largest_moments_within_atomic_spheres_μB": {"Cr": 3.59}}, "ground_state": {"method": "r²SCAN+U+rVV10", "program": "dft", "energy_above_hull_meV_per_atom": 79, "band_gap_eV": 1.48, "magnetic_order": "antiferromagnetic"}, "notes_on_the_results": {"notes": ["The remaining notes are on the crystal's structure and ground state.", "The crystal's relaxation moved far from the starting structure."]}, "run_times": {"this_property": ["HSE06 single point with band energies (22 atoms, 16 k-points, bands at 6 k-points, spin-polarised): 94 s on 32 vCPUs (Intel Xeon)."]}}